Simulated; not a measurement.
{"material": "Cu5Sn2S7", "space_group": "C2 (5)", "method": "Plane-wave PAW DFT in our DFT code, on a perfect, fully ordered crystal, which may really be disordered, or stable only at another pressure or temperature. The main method, r²SCAN, relaxed it at 0 K within its space group, and searched its primitive cell for a lower electronic or magnetic state. Its Fermi surface is in r²SCAN, PBEsol, LAK (the meta-GGA of Lebeda, Aschebrock and Kümmel), HSE06 and r²SCAN with spin–orbit coupling, all from that structure and any moments, with no further search. Spin–orbit coupling is left out unless it's named. The interpolated bands were cut into sheets at a row of energies, for a thermal mean at 295 K, and Chambers's formula was summed over the electrons' semiclassical orbits on them, without magnetic breakdown. Except in any section on phonons, the scattering isn't calculated. Every state is assumed to have either the same mean free path λ or the same relaxation time, whose size then cancels from the weak-field Hall coefficient.", "definitions": "The Hall tensor R is that of E = (R B) × J, and is negative for electrons. Its mean is a third of its trace. The Hall density is 1/|eR|, from that mean, and counts the carriers only for a single round pocket. ρλ is the resistivity times an equal path, and its mean is that of the mean conductivity. The Hall mobility is the size of the mean R over the mean resistivity, so in an anisotropic metal it mixes directions. It's left out where the anisotropy is extreme, or puts it above the mobility for every choice of axes. The ballistic conductance is per area of the named plane. x lies along a, y in the plane of a and b, and z at right angles to both.", "tests": "Our tests, as shares of a Hall tensor's largest component (or of 0.5e-10 m³/C, if that is more), for assumed scattering: in the main method, finer meshes and sheets moved about 4,000 metals' tensors at 0 K by a median 0.3%, about one in 100 by over 10%, and the worst by 56%. Our own sum over the triangles stands in for the orbits where the usual sheets failed, where ρλ differs over tenfold between directions, or where the tensors at 0 and 295 K lie very far apart. In PBEsol, VASP with BoltzTraP2 repeated 131 cells of up to 8 atoms within a median 2.5% for equal paths and 5% for equal times, though a tenth were over about 20% off, and the worst 73%. The finer settings moved the mean transverse magnetoresistance at 100 T nm by a median 0.3% of itself and up to 20%, where it's over 0.001%. HSE06's k-mesh is twice as coarse as the others', and neither it nor the phonons' meshes were tested.", "lab_check": "Our Hall coefficients missed their lab check, which was fixed beforehand for equal paths. In 15 nonmagnetic compounds at room temperature, two of them silicides and none an aluminide, the main method's differed from the measured ones by a median 59%, with one sign wrong, and 5 of 14 elements' signs were wrong too. For equal times the compounds' differed by 57%, with no sign wrong. With the phonons' own scattering they differed by 39%, with no sign wrong, in the 14 that gave a value. Most of the measurements are of films or were read off figures, and three doubtful ones were left out. Other studies of three of our worst misses, which we looked for only afterwards, differ from those used by up to tenfold and lie nearer to ours, so these figures may overstate our errors up to twofold.", "doubts": ["Some of these results are doubtful; see the notes after them."], "with_the_phonons'_scattering": "Its phonons weren't calculated, so its stability is unchecked too.", "Hall_coefficient_at_295_K_for_assumed_scattering_1e-10_m3_C": {"r²SCAN": {"equal_mean_free_paths": {"xx": 9.38, "xz": 1.31, "yy": 10.4, "zx": 0.198, "zz": 15.4, "mean": 11.7}, "equal_relaxation_times": {"xx": 10.8, "xz": 1.62, "yy": 13.8, "zx": 0.745, "zz": 14.4, "mean": 13.0}}, "PBEsol": {"equal_mean_free_paths": {"xx": 8.46, "xz": 1.09, "yy": 10.0, "zx": 0.016, "zz": 14.7, "mean": 11.1}, "equal_relaxation_times": {"xx": 8.82, "xz": 1.31, "yy": 12.0, "zx": 0.456, "zz": 12.6, "mean": 11.1}}, "LAK": {"equal_mean_free_paths": {"xx": 9.85, "xz": 1.3, "yy": 10.8, "zx": 0.129, "zz": 15.8, "mean": 12.1}, "equal_relaxation_times": {"xx": 11.6, "xz": 1.61, "yy": 14.5, "zx": 0.696, "zz": 15.1, "mean": 13.7}}, "HSE06": {"equal_mean_free_paths": {"xx": 11.2, "xz": 1.3, "yy": 10.7, "zx": 0.34, "zz": 15.9, "mean": 12.6}, "equal_relaxation_times": {"xx": 13.0, "xz": 1.54, "yy": 15.0, "zx": 0.775, "zz": 15.8, "mean": 14.6}}, "r²SCAN with spin–orbit coupling": {"equal_mean_free_paths": {"xx": 10.2, "xz": 1.23, "yy": 10.5, "zx": 0.216, "zz": 15.5, "mean": 12.1}, "equal_relaxation_times": {"xx": 11.6, "xz": 1.74, "yy": 14.2, "zx": 0.903, "zz": 14.6, "mean": 13.5}}}, "its_mean_for_equal_paths": {"sign": "All 5 methods with a value have it positive, though they share that assumption.", "range_across_methods_1e-10_m3_C": 1.5, "as_percent_of_their_mean_size": 13.0}, "from_that_mean": {"r²SCAN": {"sign": "as of holes", "Hall_density_1e22_per_cm3": 0.533, "Hall_density_per_atom": 0.104, "Hall_mobility_for_each_nm_of_path_cm2_V_s": 3.24}, "PBEsol": {"sign": "as of holes", "Hall_density_1e22_per_cm3": 0.563, "Hall_density_per_atom": 0.11, "Hall_mobility_for_each_nm_of_path_cm2_V_s": 3.08}, "LAK": {"sign": "as of holes", "Hall_density_1e22_per_cm3": 0.514, "Hall_density_per_atom": 0.1, "Hall_mobility_for_each_nm_of_path_cm2_V_s": 3.32}, "HSE06": {"sign": "as of holes", "Hall_density_1e22_per_cm3": 0.495, "Hall_density_per_atom": 0.0967, "Hall_mobility_for_each_nm_of_path_cm2_V_s": 3.43}, "r²SCAN with spin–orbit coupling": {"sign": "as of holes", "Hall_density_1e22_per_cm3": 0.517, "Hall_density_per_atom": 0.101, "Hall_mobility_for_each_nm_of_path_cm2_V_s": 3.27}}, "by_band_in_r²SCAN_for_equal_paths": {"about": "The bands near the Fermi level, upwards in energy, but for those with next to no part. Two that a screw axis sticks together on a face of the zone count as one.", "bands": [{"percent_of_the_conductivity": 3.9, "part_of_the_mean_Hall_coefficient_1e-10_m3_C": 1.99}, {"percent_of_the_conductivity": 30.7, "part_of_the_mean_Hall_coefficient_1e-10_m3_C": 6.56}, {"percent_of_the_conductivity": 65.3, "part_of_the_mean_Hall_coefficient_1e-10_m3_C": 3.16}]}, "magnetoresistance": {"about": "The rise of the resistivity in a field, in % and to no finer than 0.001, for equal paths. It depends only on the field times the path. A mean is over fields and currents along x, y and z. These values have no lab check.", "transverse_mean": {"r²SCAN": {"100 T nm": 1.6, "1000 T nm": 39.0}, "PBEsol": {"100 T nm": 1.8, "1000 T nm": 41.0}, "LAK": {"100 T nm": 1.5, "1000 T nm": 37.0}, "HSE06": {"100 T nm": 1.4, "1000 T nm": 35.0}, "r²SCAN with spin–orbit coupling": {"100 T nm": 1.4, "1000 T nm": 38.0}}, "longitudinal_mean": {"r²SCAN": {"100 T nm": 0.96, "1000 T nm": 23.0}, "PBEsol": {"100 T nm": 1.1, "1000 T nm": 24.0}, "LAK": {"100 T nm": 0.9, "1000 T nm": 22.0}, "HSE06": {"100 T nm": 0.85, "1000 T nm": 20.0}, "r²SCAN with spin–orbit coupling": {"100 T nm": 0.84, "1000 T nm": 21.0}}, "in_r²SCAN_at_100_T_nm": {"field along x": {"current along x": 0.74, "current along y": 1.3, "current along z": 2.9}, "field along y": {"current along x": 0.96, "current along y": 0.91, "current along z": 1.9}, "field along z": {"current along x": 1.3, "current along y": 1.2, "current along z": 1.2}}}, "Fermi_surface": {"r²SCAN": {"rho_lambda_1e-16_ohm_m2": {"xx": 38.3, "xz": -6.94, "yy": 31.4, "zx": -6.94, "zz": 42.6, "mean": 36.2}, "mean_speed_1e5_m_s": 3.08, "ballistic_conductance_1e15_S_m2": {"(001)": 0.192, "(100)": 0.208, "(010)": 0.227, "(110)": 0.225, "(101)": 0.213, "(011)": 0.214, "(111)": 0.221}}, "PBEsol": {"rho_lambda_1e-16_ohm_m2": {"xx": 37.9, "xz": -6.42, "yy": 31.3, "zx": -6.42, "zz": 41.9, "mean": 35.9}, "mean_speed_1e5_m_s": 3.15, "ballistic_conductance_1e15_S_m2": {"(001)": 0.194, "(100)": 0.209, "(010)": 0.229, "(110)": 0.226, "(101)": 0.214, "(011)": 0.215, "(111)": 0.222}}, "LAK": {"rho_lambda_1e-16_ohm_m2": {"xx": 38.9, "xz": -7.55, "yy": 31.5, "zx": -7.55, "zz": 43.4, "mean": 36.5}, "mean_speed_1e5_m_s": 2.87, "ballistic_conductance_1e15_S_m2": {"(001)": 0.19, "(100)": 0.206, "(010)": 0.225, "(110)": 0.223, "(101)": 0.212, "(011)": 0.212, "(111)": 0.221}}, "HSE06": {"rho_lambda_1e-16_ohm_m2": {"xx": 38.6, "xz": -7.41, "yy": 32.0, "zx": -7.41, "zz": 43.7, "mean": 36.7}, "mean_speed_1e5_m_s": 3.72, "ballistic_conductance_1e15_S_m2": {"(001)": 0.188, "(100)": 0.205, "(010)": 0.221, "(110)": 0.22, "(101)": 0.21, "(011)": 0.21, "(111)": 0.219}}, "r²SCAN with spin–orbit coupling": {"rho_lambda_1e-16_ohm_m2": {"xx": 38.7, "xz": -7.11, "yy": 31.8, "zx": -7.11, "zz": 44.3, "mean": 36.9}, "mean_speed_1e5_m_s": 3.03, "ballistic_conductance_1e15_S_m2": {"(001)": 0.186, "(100)": 0.204, "(010)": 0.222, "(110)": 0.221, "(101)": 0.207, "(011)": 0.21, "(111)": 0.218}}}, "at_0_K": {"Hall_coefficient_1e-10_m3_C": {"r²SCAN": {"equal_mean_free_paths": {"xx": 8.97, "xz": 1.4, "yy": 8.68, "zx": 0.151, "zz": 15.7, "mean": 11.1}, "equal_relaxation_times": {"xx": 11.3, "xz": 1.71, "yy": 13.8, "zx": 0.884, "zz": 14.4, "mean": 13.2}}}, "largest_change_of_a_component_with_finer_meshes_and_sheets_in_r²SCAN": {"equal_mean_free_paths": {"1e-10_m3_C": 0.023, "percent_of_the_largest_component": 0.1}, "equal_relaxation_times": {"1e-10_m3_C": 0.05, "percent_of_the_largest_component": 0.3}}}, "copper_calculated_likewise": {"Hall_coefficient_at_295_K_1e-10_m3_C": {"with_the_phonons'_scattering": {"r²SCAN": -0.399, "PBEsol": -0.389, "RPBE": -0.477}, "equal_mean_free_paths": {"r²SCAN": -0.357, "PBEsol": -0.358, "LAK": -0.35, "HSE06": -0.375}, "equal_relaxation_times": {"r²SCAN": -0.452, "PBEsol": -0.453, "LAK": -0.444, "HSE06": -0.472}}, "transverse_magnetoresistance_at_100_T_nm_percent": {"r²SCAN": 0.027, "PBEsol": 0.027, "LAK": 0.027, "HSE06": 0.028}}, "structure_in_r²SCAN": {"conventional_cell": {"lengths_A": [12.0475, 5.3897, 8.5005], "angles_deg": [90.0, 98.09, 90.0]}, "primitive_vectors_A": [[6.0238, -2.6948, 0.0], [6.0238, 2.6948, 0.0], [-1.197, 0.0, 8.4158]], "fractional_sites": [["Cu", 0.9997, 0.0003, 0.0], ["Cu", 0.1539, 0.1383, 0.4263], ["Cu", 0.8617, 0.8461, 0.5737], ["Cu", 0.716, 0.7106, 0.1425], ["Cu", 0.2894, 0.284, 0.8575], ["Sn", 0.5651, 0.5842, 0.7254], ["Sn", 0.4158, 0.4349, 0.2746], ["S", 0.7738, 0.2262, 0.5], ["S", 0.3177, 0.8413, 0.2093], ["S", 0.1587, 0.6823, 0.7907], ["S", 0.9145, 0.38, 0.9404], ["S", 0.62, 0.0855, 0.0596], ["S", 0.4602, 0.9836, 0.6393], ["S", 0.0164, 0.5398, 0.3607]]}, "notes_on_the_results": {"doubts": ["In HSE06 the program warned of a possible lower state, with a gap or unpaired spins, though true metals can get that warning too. None was searched for."]}, "run_times": ["relaxation of the crystal in our DFT code, with no result as it ran out of memory: 927 s on 32 vCPUs (Intel Xeon).", "r²SCAN relaxation of the crystal, with a search for lower electronic states, in our DFT code (14 atoms): 68 s on one H100.", "r²SCAN Fermi sheets at 295 K, with their orbits in a magnetic field, in our DFT code (14 atoms): 162 s on 16 vCPUs (Intel Xeon).", "r²SCAN Fermi sheets at 0 K, with their orbits in a magnetic field, in our DFT code, 2 runs (14 atoms): 85 to 238 s each on 16 vCPUs (AMD EPYC, Intel Xeon).", "PBEsol Fermi sheets at 295 K, with their orbits in a magnetic field, in our DFT code (14 atoms): 133 s on 16 vCPUs (Intel Xeon).", "LAK Fermi sheets at 295 K, with their orbits in a magnetic field, in our DFT code (14 atoms): 111 s on 16 vCPUs (AMD EPYC).", "HSE06 Fermi sheets at 295 K, with their orbits in a magnetic field, in our DFT code (14 atoms): 1,109 s on 16 vCPUs (Intel Xeon).", "r²SCAN with spin–orbit coupling Fermi sheets at 295 K, with their orbits in a magnetic field, in our DFT code (14 atoms): 616 s on 16 vCPUs (Intel Xeon)."]}